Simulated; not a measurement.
{"formula": "FeNi2", "space_group": "C2/m", "property": "surface energy and work function", "of": {"face": "(1 0 0)", "termination": "FeNi, with 2 Ni at 1.23 Å beneath it as cut"}, "method": {"name": "r²SCAN on a slab", "program": "dft", "known_error": "In our r²SCAN tests on four faces of Fe and Ni, work functions were 0.25 to 1.0 eV too low, and Fe's mean surface energy matched measurement; other magnets' are untested."}, "notes": ["The slab was started in the crystal's magnetic order, and no other was tried at the face.", "The surface stress is rough: in our test on one face of a metal, it went from 0.8 to 1.9 N/m with the mesh and the thickness.", "The moments are sizes, for each element's outermost atoms, however deep those lie. Each is within a sphere whose radius is about 0.4 of its atom's shortest bond, so a change in that bond at the face changes the value by that alone.", "The cut breaks 34.0 Fe–Ni (2.46 to 2.56 Å), 22.7 Ni–Ni (2.49 to 2.55 Å) and 11.3 Fe–Fe (2.63 Å) bonds per nm², for the two new faces together.", "The slab is bare and stoichiometric. A learned potential (PET-OMat) chose its cut and starting positions, from which r²SCAN relaxed it. A reconstruction may have been missed, and no other thickness was tried.", "The remaining notes are on the crystal's structure and ground state.", "r²SCAN puts the magnetic metals Cr, Fe and Co too low in energy beside many of their compounds, so one that has been made can seem unstable, most of all where that element is among its competing phases.", "r²SCAN can give a metal moments that are too large, or that the real one lacks, and can choose the wrong order."], "values": {"surface_energy_J_per_m2": 2.39, "work_function_eV": 4.11, "tensile_surface_stress_averaged_over_directions_N_per_m": 1.2, "outer_atoms_move_out_from_slab_middle_A": {"Fe": -0.09, "Ni": -0.14}, "moment_within_spheres_of_topmost_atoms_μB": {"Ni": 0.87, "Fe": 3.26}, "their_moment_within_spheres_in_the_crystal_μB": {"Ni": 0.79, "Fe": 3.11}}, "structure": {"cell": {"a": 7.839, "b": 3.545, "c": 4.971, "beta": 106.89}, "sites": [["Fe", "4i", 0.3406, 0, 0.1814], ["Ni", "2a", 0, 0, 0], ["Ni", "2c", 0, 0, 0.5], ["Ni", "4i", 0.3319, 0, 0.6742]], "relaxed_in": "r²SCAN", "starting_structure": "a calculated one from the Alexandria database", "slab": {"atoms": 18, "thickness_A": 11.3, "surface_cell": {"a": 3.54, "b": 4.97, "gamma": 90.0}}}, "ground_state": {"method": "r²SCAN", "program": "dft", "energy_above_hull_meV_per_atom": 23, "magnetic_order": "ferromagnetic"}, "notes_on_the_results": {"notes": ["The remaining notes are on the crystal's structure and ground state.", "Another structure of this formula, one from Alexandria in space group I4_1/amd, lies 8 meV per atom below the crystal."]}, "run_times": {"this_property": ["The learned potential PET-OMat, first guess at the structure, which DFT may not use (6 atoms): 16 s on 4 vCPUs (AMD EPYC).", "The learned potential PET-OMat, screening and relaxations of candidate slabs, 3 runs (at most 96 atoms): from 20 s (1 face) to 2.0 min (14 faces) on 16 vCPUs (Intel Xeon), summing to 2.7 min.", "r²SCAN relaxation in a fixed cell, 4 runs (spin-polarised, cell with vacuum, 4 steps): from 55 s (18 atoms, 88 k-points) to 2.6 min (36 atoms, 48 k-points) on 16 vCPUs (Intel Xeon), summing to 7.8 min.", "r²SCAN single point, 8 runs (spin-polarised): from 37 s (6 atoms, 3,584 k-points) to 3.1 min (36 atoms, 99 k-points, cell with vacuum) on 16 vCPUs (Intel Xeon), summing to 13 min.", "Together these used 6.3 vCPU-hours.", "These runs were for 4 cuts of its faces together."]}}